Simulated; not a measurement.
{"formula": "CaEr2S4", "space_group": "Pnma", "property": "band gap under pressure", "method": {"name": "r²SCAN, from cells of slightly less and more volume with the shape and atoms relaxed, at 0 K", "program": "our DFT code", "known_error": "In our tests of r²SCAN on nine mostly stiff crystals without moments, the gap's dE/d ln V was on average 1.0 eV from the measured one and its dE/dP 7 meV per GPa, though a soft crystal's error per GPa can be many times that; none of those tests used our PAW files with 4f in the core."}, "notes": ["With 4f held in the core, the band edges are those of the other electrons, and the real crystal may have a 4f level between them.", "The remaining notes are on the crystal's structure and ground state.", "Er is calculated as trivalent, with its 4f electrons held in the core, so their moment and levels are left out. Its PAW file is pslibrary's, regenerated with an added f projector that was set by agreement with VASP.", "The gap in r²SCAN is typically 20 to 30% too narrow, by our tests."], "caution": "The crystal's structure or ground state is in some doubt; see the notes after the results.", "structure": {"cell": {"a": 12.871, "b": 3.861, "c": 13.034}, "sites": [["Ca", "4c", 0.1307, 0.25, 0.0828], ["Er", "4c", 0.3533, 0.25, 0.2975], ["Er", "4c", 0.3927, 0.25, 0.9168], ["S", "4c", 0.0301, 0.25, 0.8818], ["S", "4c", 0.2426, 0.25, 0.4739], ["S", "4c", 0.2825, 0.25, 0.7379], ["S", "4c", 0.4663, 0.25, 0.1177]], "relaxed_in": "r²SCAN", "starting_structure": "a calculated one from the Materials Project"}, "values": {"gap_slope_with_pressure_meV_per_GPa": -47.8, "gap_slope_with_log_volume_eV": 3.34, "least_direct_gap_slope_with_log_volume_eV": 3.34, "hydrostatic_bulk_modulus_GPa": 69.7}, "ground_state": {"method": "r²SCAN", "program": "our DFT code", "energy_above_hull_meV_per_atom": 0, "band_gap_eV": 1.91, "magnetic_order_without_4f_moments": "none"}, "notes_on_the_results": {"notes": ["With 2% less and more volume (steps of 0.02 in ln V), and the shape and atoms relaxed, the pressure changes by +1.45 and −1.34 GPa, which is a bulk modulus of 69.7 GPa. Each 1% of volume changes a by 0.33%, b by 0.29% and c by 0.38%.", "The r²SCAN gap changes by −68 meV when squeezed and by +65 meV when stretched, so dE/d ln V is 3.34 eV and dE/dP is −47.8 meV per GPa.", "The gap stays direct, so the least direct gap has nearly the same slope.", "The remaining notes are on the crystal's structure and ground state.", "Learned potentials relaxed some other structures of this formula and put them higher, and DFT didn't calculate them, so one may still be lower."]}, "run_times": {"this_property": ["Our DFT code, r²SCAN relaxation in a fixed cell, 6 runs (28 atoms, 56 k-points): from 27 s to 40 s (both of those: 3 steps) on 16 vCPUs (AMD EPYC), summing to 3.3 min.", "Our DFT code, r²SCAN single point with band energies, 3 runs (28 atoms, 20 k-points, bands at 14 k-points): 12 to 15 s each on 16 vCPUs (AMD EPYC), summing to 40 s.", "Together these used 64 vCPU-minutes."]}}